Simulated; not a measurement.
{"series": "Ions by the loss of OH from GaF₃₋ₙ(OH)ₙ, in the gas", "what_changes": "the number of F ligands that OH replaces, n", "about": "These values are gathered from the members' own records, and the series may have further members that aren't given here. A pair of members is compared in the methods that have both. The methods disagree on it if two put it in opposite orders, each by more than any stated margin, and it's otherwise too close to tell if one is within that margin. Signs are counted likewise. A percentage is null where the mean size is within the margin. Agreement between methods doesn't show that they're right.", "quantities": [{"quantity": "the threshold at 0 K of dissociative attachment, with the electron on what is lost, in eV", "methods_and_checks": ["A threshold is the least energy that an electron has to bring for the parts at rest, with no barrier or resonance calculated, and a negative one means that the step gives out energy. Single points in PySCF, in a triple-zeta basis with diffuse functions (quadruple zeta for CCSD(T)), on ωB97X-D3(BJ) structures, with a shared spin–orbit shift and, unless the value is vertical, zero-point energy. A member may never have been made. Each ion has the lowest form that any start reached. Other isomers weren't searched for, and may lie lower. Thresholds of attachment aren't checked against measurements."], "members": [{"member": "e⁻ + GaF2(OH) → GaF2 + OH⁻", "ωB97M-V": 2.47, "PBE0-D3(BJ)": 2.48, "r²SCAN-D4": 2.45, "B2GP-PLYP-D3(BJ)": 2.51, "CCSD(T)": 2.58}, {"member": "e⁻ + GaF(OH)2 → GaF(OH) + OH⁻", "ωB97M-V": 2.53, "PBE0-D3(BJ)": 2.54, "r²SCAN-D4": 2.49, "B2GP-PLYP-D3(BJ)": 2.57, "CCSD(T)": 2.63}, {"member": "e⁻ + Ga(OH)3 → Ga(OH)2 + OH⁻", "ωB97M-V": 2.59, "PBE0-D3(BJ)": 2.59, "r²SCAN-D4": 2.52, "B2GP-PLYP-D3(BJ)": 2.61, "CCSD(T)": 2.68}], "agreement": {"margin": 0.05, "all methods": {"on_each_member's_sign": {"agree": 3, "disagree": 0}, "on_each_pair's_order": {"agree": 1, "disagree": 0, "too_close_to_tell": 2}}, "PBE0-D3(BJ) against ωB97M-V": {"on_each_member's_sign": {"agree": 3, "disagree": 0}, "on_each_pair's_order": {"agree": 2, "disagree": 0, "too_close_to_tell": 1}, "mean_difference": 0.00667, "mean_absolute_difference_as_percent_of_the_mean_size": 0.3, "mean_absolute_difference_in_changes_between_members_as_percent_of_their_mean_size": 8.3}, "r²SCAN-D4 against ωB97M-V": {"on_each_member's_sign": {"agree": 3, "disagree": 0}, "on_each_pair's_order": {"agree": 1, "disagree": 0, "too_close_to_tell": 2}, "mean_difference": -0.0433, "mean_absolute_difference_as_percent_of_the_mean_size": 1.7, "mean_absolute_difference_in_changes_between_members_as_percent_of_their_mean_size": 41.7}, "B2GP-PLYP-D3(BJ) against ωB97M-V": {"on_each_member's_sign": {"agree": 3, "disagree": 0}, "on_each_pair's_order": {"agree": 2, "disagree": 0, "too_close_to_tell": 1}, "mean_difference": 0.0333, "mean_absolute_difference_as_percent_of_the_mean_size": 1.3, "mean_absolute_difference_in_changes_between_members_as_percent_of_their_mean_size": 16.7}, "CCSD(T) against ωB97M-V": {"on_each_member's_sign": {"agree": 3, "disagree": 0}, "on_each_pair's_order": {"agree": 1, "disagree": 0, "too_close_to_tell": 2}, "mean_difference": 0.1, "mean_absolute_difference_as_percent_of_the_mean_size": 4.0, "mean_absolute_difference_in_changes_between_members_as_percent_of_their_mean_size": 16.7}}}, {"quantity": "the threshold at 0 K of dissociative ionisation, in eV", "methods_and_checks": ["A threshold is the least energy that an electron has to bring for the parts at rest, with no barrier or resonance calculated, and a negative one means that the step gives out energy. Single points in PySCF, in a triple-zeta basis with diffuse functions (quadruple zeta for CCSD(T)), on ωB97X-D3(BJ) structures, with a shared spin–orbit shift and, unless the value is vertical, zero-point energy. A member may never have been made. Each ion has the lowest form that any start reached. Other isomers weren't searched for, and may lie lower. The check that follows covers only the members that are marked as within it. On 16 measured thresholds of dissociative ionisation (of halomethanes, three hydrides and three carbonyls), ωB97M-V is off by a mean of 0.25 eV (2.1%), which passes the limit of 3% that was set beforehand, as do its trends."], "members": [{"member": "e⁻ + GaF2(OH) → GaF2⁺ + OH + 2 e⁻", "ωB97M-V": 13.43, "PBE0-D3(BJ)": 13.36, "r²SCAN-D4": 13.45, "B2GP-PLYP-D3(BJ)": 13.48, "CCSD(T)": 13.59}, {"member": "e⁻ + GaF(OH)2 → GaF(OH)⁺ + OH + 2 e⁻", "ωB97M-V": 12.72, "PBE0-D3(BJ)": 12.64, "r²SCAN-D4": 12.72, "B2GP-PLYP-D3(BJ)": 12.76, "CCSD(T)": 12.87}, {"member": "e⁻ + Ga(OH)3 → Ga(OH)2⁺ + OH + 2 e⁻", "ωB97M-V": 12.06, "PBE0-D3(BJ)": 11.97, "r²SCAN-D4": 12.05, "B2GP-PLYP-D3(BJ)": 12.09, "CCSD(T)": 12.22}], "agreement": {"margin": 0.05, "all methods": {"on_each_member's_sign": {"agree": 3, "disagree": 0}, "on_each_pair's_order": {"agree": 3, "disagree": 0}}, "PBE0-D3(BJ) against ωB97M-V": {"on_each_member's_sign": {"agree": 3, "disagree": 0}, "on_each_pair's_order": {"agree": 3, "disagree": 0}, "mean_difference": -0.08, "mean_absolute_difference_as_percent_of_the_mean_size": 0.6, "mean_absolute_difference_in_changes_between_members_as_percent_of_their_mean_size": 1.5}, "r²SCAN-D4 against ωB97M-V": {"on_each_member's_sign": {"agree": 3, "disagree": 0}, "on_each_pair's_order": {"agree": 3, "disagree": 0}, "mean_difference": 0.00333, "mean_absolute_difference_as_percent_of_the_mean_size": 0.1, "mean_absolute_difference_in_changes_between_members_as_percent_of_their_mean_size": 2.2}, "B2GP-PLYP-D3(BJ) against ωB97M-V": {"on_each_member's_sign": {"agree": 3, "disagree": 0}, "on_each_pair's_order": {"agree": 3, "disagree": 0}, "mean_difference": 0.04, "mean_absolute_difference_as_percent_of_the_mean_size": 0.3, "mean_absolute_difference_in_changes_between_members_as_percent_of_their_mean_size": 1.5}, "CCSD(T) against ωB97M-V": {"on_each_member's_sign": {"agree": 3, "disagree": 0}, "on_each_pair's_order": {"agree": 3, "disagree": 0}, "mean_difference": 0.157, "mean_absolute_difference_as_percent_of_the_mean_size": 1.2, "mean_absolute_difference_in_changes_between_members_as_percent_of_their_mean_size": 0.7}}}, {"quantity": "the threshold at 0 K of dissociative attachment, with the electron on what remains, in eV", "methods_and_checks": ["A threshold is the least energy that an electron has to bring for the parts at rest, with no barrier or resonance calculated, and a negative one means that the step gives out energy. Single points in PySCF, in a triple-zeta basis with diffuse functions (quadruple zeta for CCSD(T)), on ωB97X-D3(BJ) structures, with a shared spin–orbit shift and, unless the value is vertical, zero-point energy. A member may never have been made. Each ion has the lowest form that any start reached. Other isomers weren't searched for, and may lie lower. Thresholds of attachment aren't checked against measurements."], "members": [{"member": "e⁻ + GaF2(OH) → GaF2⁻ + OH", "ωB97M-V": 1.24, "PBE0-D3(BJ)": 1.27, "r²SCAN-D4": 1.3, "B2GP-PLYP-D3(BJ)": 1.41, "CCSD(T)": 1.45}, {"member": "e⁻ + GaF(OH)2 → GaF(OH)⁻ + OH", "ωB97M-V": 1.71, "PBE0-D3(BJ)": 1.74, "r²SCAN-D4": 1.75, "B2GP-PLYP-D3(BJ)": 1.86, "CCSD(T)": 1.9}, {"member": "e⁻ + Ga(OH)3 → Ga(OH)2⁻ + OH", "ωB97M-V": 2.2, "PBE0-D3(BJ)": 2.22, "r²SCAN-D4": 2.2, "B2GP-PLYP-D3(BJ)": 2.33, "CCSD(T)": 2.35}], "agreement": {"margin": 0.05, "all methods": {"on_each_member's_sign": {"agree": 3, "disagree": 0}, "on_each_pair's_order": {"agree": 3, "disagree": 0}}, "PBE0-D3(BJ) against ωB97M-V": {"on_each_member's_sign": {"agree": 3, "disagree": 0}, "on_each_pair's_order": {"agree": 3, "disagree": 0}, "mean_difference": 0.0267, "mean_absolute_difference_as_percent_of_the_mean_size": 1.6, "mean_absolute_difference_in_changes_between_members_as_percent_of_their_mean_size": 1.0}, "r²SCAN-D4 against ωB97M-V": {"on_each_member's_sign": {"agree": 3, "disagree": 0}, "on_each_pair's_order": {"agree": 3, "disagree": 0}, "mean_difference": 0.0333, "mean_absolute_difference_as_percent_of_the_mean_size": 1.9, "mean_absolute_difference_in_changes_between_members_as_percent_of_their_mean_size": 6.3}, "B2GP-PLYP-D3(BJ) against ωB97M-V": {"on_each_member's_sign": {"agree": 3, "disagree": 0}, "on_each_pair's_order": {"agree": 3, "disagree": 0}, "mean_difference": 0.15, "mean_absolute_difference_as_percent_of_the_mean_size": 8.7, "mean_absolute_difference_in_changes_between_members_as_percent_of_their_mean_size": 4.2}, "CCSD(T) against ωB97M-V": {"on_each_member's_sign": {"agree": 3, "disagree": 0}, "on_each_pair's_order": {"agree": 3, "disagree": 0}, "mean_difference": 0.183, "mean_absolute_difference_as_percent_of_the_mean_size": 10.7, "mean_absolute_difference_in_changes_between_members_as_percent_of_their_mean_size": 6.3}}}]}